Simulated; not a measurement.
{"formula": "Cr2CoIr5", "space_group": "Amm2", "property": "Mössbauer parameters", "of": {"nucleus": "193Ir"}, "method": {"name": "r²SCAN", "program": "dft", "known_error": "These runs use the DFT code's usual PAW data, as the ground state did."}, "notes": ["The hyperfine field rests on the calculated magnetic order, leaves out its orbital and dipolar parts, which can be as large, and isn't given as a value. It has hardly been tested at this nucleus, and may be several times off.", "Spin–orbit coupling is left out, which can move the gradients at and beside Ir. In our tests it moved some heavy elements' by next to nothing, and Bi's in Bi₂Se₃ by over half.", "The gradients are those of the magnetic state, whose order, uneven filling of the orbitals or slight distortion can give a site a gradient or an asymmetry that the structure's symmetry forbids.", "Where the asymmetry is near 1, the signs and Vzz's axis say little.", "The remaining notes are on the crystal's structure and ground state.", "r²SCAN puts the magnetic metals Cr, Fe and Co too low in energy beside many of their compounds, so one that has been made can seem unstable, most of all where that element is among its competing phases.", "r²SCAN can give a metal moments that are too large, or that the real one lacks, and can choose the wrong order."], "values": {"sites": {"Ir1": {"isomer_shift_mm_per_s": 0.86, "quadrupole_splitting_mm_per_s": 0.68, "Vzz_1e21_V_per_m2": 4.31, "asymmetry": 0.41, "Vzz_axis": "along b (towards a neighbouring Cr)", "contact_hyperfine_field_T": null}, "Ir2": {"isomer_shift_mm_per_s": 0.78, "quadrupole_splitting_mm_per_s": 1.47, "Vzz_1e21_V_per_m2": 9.31, "asymmetry": 0.36, "Vzz_axis": "along c", "contact_hyperfine_field_T": null}, "Ir3": {"isomer_shift_mm_per_s": 0.77, "quadrupole_splitting_mm_per_s": -1.06, "Vzz_1e21_V_per_m2": -6.06, "asymmetry": 0.91, "Vzz_axis": "at 75° to its shortest bond (to Co)", "contact_hyperfine_field_T": null}}, "mean_isomer_shift_mm_per_s": 0.79}, "structure": {"cell": {"a": 4.281, "b": 5.412, "c": 9.265}, "sites": [["Cr", "2a", 0, 0, 0], ["Cr", "2b", 0.5, 0, 0.3311], ["Co", "2a", 0, 0, 0.4985], ["Ir", "2b", 0.5, 0, 0.8321], ["Ir", "4d", 0, 0.2487, 0.2513], ["Ir", "4e", 0.5, 0.2467, 0.5783]], "relaxed_in": "r²SCAN", "starting_structure": "a calculated one from the Open Quantum Materials Database"}, "ground_state": {"method": "r²SCAN", "program": "dft", "energy_above_hull_meV_per_atom": 56, "magnetic_order": "ferrimagnetic"}, "notes_on_the_results": {"notes": ["The parameters are for atoms at rest. Velocities are for the γ ray of 73 keV. The splitting has the sign of eQVzz, for the ground level's tabulated quadrupole moment Q of +751 mb (Stone, IAEA, INDC(NDS)-0833, 2021). A site's number counts its element's sites in the structure's order.", "At Ir1 the calculation gives a contact hyperfine field of −50.9 T, counted as positive along the crystal's net spin moment.", "At Ir2 the calculation gives a contact hyperfine field of −52.0 T, counted as positive along the crystal's net spin moment.", "At Ir3 the calculation gives a contact hyperfine field of −53.2 T, counted as positive along the crystal's net spin moment.", "By Löwdin's projections in the DFT code, Ir1's d orbitals hold 7.84 electrons, and dxy + dx²−y² − (dxz + dyz)/2 − dz² is −0.02, with z along the axis of Vzz; Ir2's d orbitals hold 7.90 electrons, and dxy + dx²−y² − (dxz + dyz)/2 − dz² is −0.08, with z along the axis of Vzz; Ir3's d orbitals hold 7.91 electrons, and dxy + dx²−y² − (dxz + dyz)/2 − dz² is +0.05, with z along the axis of Vzz. These counts move charge from anions to cations, so they compare only between sites with like neighbours, and to about 0.03 electron. A positive imbalance makes Vzz more positive, but uneven p orbitals, which aren't counted, often outweigh it.", "The isomer shift is against Ir metal, from the density at the nucleus by a straight line that is fitted to the measured shifts of 7 sites. So few sites make the known error itself unsure, and five of them are complex ions, which we calculated in salts of our own choice."]}, "run_times": {"this_property": ["r²SCAN single point with electric field gradients (8 atoms, 3,510 k-points, spin-polarised): 2.7 min on 16 vCPUs (Intel Xeon).", "r²SCAN single point with electric field gradients on a coarser k-mesh as a check (8 atoms, 1,872 k-points, spin-polarised): 1.9 min on 16 vCPUs (Intel Xeon).", "r²SCAN single point (8 atoms, 864 k-points, spin-polarised): 50 s on 16 vCPUs (AMD EPYC).", "Together these used 87 vCPU-minutes."]}}